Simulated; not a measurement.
{"material": "AlN with In on 41.7% of the cation sites, stress-free", "wanted": "its permittivity, stiffness and piezoelectric constants", "series": ["AlN with 20 X on cation sites, in a cell of 48 formula units, stress-free: the element X changes", "AlN with n In on cation sites, in a cell of 48 formula units, stress-free: the number n changes"], "method": "Plane-wave PAW DFT in our DFT code, at 0 K, in a neutral periodic cell of 48 formula units, Al28In20N48, with a smooth cutoff centred at 570 eV (510 in HSE06). Structures were searched with the learned potential PET-MAD, and relaxed on the forces of r²SCAN+rVV10. The cations are in one fixed quasi-random arrangement. The cell's a and c are relaxed, and it keeps its hexagonal shape. Values in r²SCAN, PBEsol, LDA and HSE06 are each relaxed again in that functional, on its own lattice. Gaps are between the last filled and the first empty level on four k-points that include Γ, after a search for lower electronic states. Optical permittivities and Born charges are by perturbation theory, on k-points that our DFT code refines. The ions' harmonic response, the stiffness and the Berry phases are by finite differences on the k-point (¼, ¼, ¼), and in HSE06 on those four points.", "definitions": "Permittivities are relative and at fixed strain, stiffnesses are at fixed field, and piezoelectric constants are the proper ones. All are those of one domain, with no part from moving walls, hopping defects or a change of phase. Axis 3 is c, from a cation to the anion that it bonds along c, and the tensors are averaged about it. d33f = e33/C33 and e31f = e31 − e33·C13/C33 are a clamped film's, kt² = e33²/(e33² + ε₀·ε33·C33), and the sound speed is the longitudinal one at open circuit. The effective polar frequency is that at which one vibration with all the Born charges' strength would give the ions' part of the permittivity. The shifts are means along axis 3, for a field or a strain along it, and linearity is tested only there. Coordinations are Hoppe's effective ones.", "known_errors": ["Mean errors of r²SCAN+rVV10 against measurements at room temperature, with marks that were set beforehand: undoped wurtzites' stiffness, 5% on 15 values (mark 10%); undoped wurtzites' piezoelectric constants, 17% on 6 values (mark 20%); undoped wurtzites' static permittivity, 8% on 5 values (mark 15%); AlScN's stiffness, 5% on 14 values (mark 10%) and 8% on 6 changes with doping (mark 50%); AlScN's piezoelectric constants e, 10% on 11 values (mark 20%) and 22% on 2 changes with doping (mark 50%); AlScN's piezoelectric constants d, 13% on 7 values (mark 30%); d33 in wurtzite alloys other than AlScN, 57% on 4 values (mark 30%), which misses; their gain in d33, 37% on 6 changes with doping (mark 50%); AlN alloys' coupling, 36% on 7 values (mark 30%) and 65% on 2 changes with doping (mark 50%), which misses; AlN alloys' sound speed, 6% on 5 values (mark 7%) and 20% on 3 changes with doping (mark 50%); AlN alloys' static permittivity, 19% on 8 values (mark 20%); wurtzites' optical permittivity, 12% on 11 values (mark 10%) and 37% on 5 changes with doping (mark 50%), which misses.", "For AlN and its alloys alone, the sizes were off by these amounts: static permittivity −35 to +15% (9 values); constants e −13 to +24% (14 values); constants d −22 to +28% (9 values); coupling −4 to +94% (7 values); stiffness −16 to +14% (19 values); optical permittivity −6 to −3% (3 values).", "Most alloys' measured values are films' or resonators', and laboratories differ by up to about half, so that error may not all be the method's. Strained films, GaN's piezoelectric constants and hosts other than AlN, GaN and ZnO weren't checked against measurements.", "Against denser k-meshes, in three alloys, the semilocal permittivities, stiffnesses and e33 moved by 0.2% at most, and the shears' e by under 2%.", "In 8 polar cells VASP, along our DFT code's patterns of shifts, differed on average by 12.6% in the ions' part of ε33, 1.2% in e33 and 0.3% in C33.", "In 12 nitride alloys, the standard deviation between two or three quasi-random arrangements was 0 to 8% in e33, 1 to 12% in d33f and 0 to 5% in ε33."], "phases": {"wurtzite": {"static_permittivity_33": {"r²SCAN+rVV10": 10.76, "r²SCAN": 10.83, "PBEsol": 11.52, "LDA": 11.1, "HSE06": 10.49}, "static_permittivity_11": {"r²SCAN+rVV10": 9.45, "r²SCAN": 9.49, "PBEsol": 10.1, "LDA": 9.77, "HSE06": 9.2}, "optical_permittivity_33": {"r²SCAN+rVV10": 5.49, "r²SCAN": 5.47, "PBEsol": 6.06, "LDA": 5.87, "HSE06": 5.19}, "optical_permittivity_11": {"r²SCAN+rVV10": 5.25, "r²SCAN": 5.23, "PBEsol": 5.76, "LDA": 5.59, "HSE06": 4.98}, "e33_C_per_m2": {"r²SCAN+rVV10": 1.29, "r²SCAN": 1.24, "PBEsol": 1.27, "LDA": 1.32, "HSE06": 1.26}, "e31_C_per_m2": {"r²SCAN+rVV10": -0.6, "r²SCAN": -0.57, "PBEsol": -0.6, "LDA": -0.63, "HSE06": -0.57}, "e15_C_per_m2": {"r²SCAN+rVV10": -0.4, "r²SCAN": -0.38, "PBEsol": -0.4, "LDA": -0.43, "HSE06": -0.38}, "d33_pm_per_V": {"r²SCAN+rVV10": 5.8, "r²SCAN": 5.6, "PBEsol": 6.1, "LDA": 6.1, "HSE06": 5.6}, "d31_pm_per_V": {"r²SCAN+rVV10": -2.8, "r²SCAN": -2.6, "PBEsol": -2.9, "LDA": -2.9, "HSE06": -2.6}, "d15_pm_per_V": {"r²SCAN+rVV10": -4.9, "r²SCAN": -4.6, "PBEsol": -5.3, "LDA": -5.4, "HSE06": -4.5}, "d33f_pm_per_V": {"r²SCAN+rVV10": 4.03, "r²SCAN": 3.89, "PBEsol": 4.2, "LDA": 4.13, "HSE06": 3.91}, "e31f_C_per_m2": {"r²SCAN+rVV10": -1.02, "r²SCAN": -0.96, "PBEsol": -1.02, "LDA": -1.07, "HSE06": -0.98}, "thickness_coupling_kt2_percent": {"r²SCAN+rVV10": 5.2, "r²SCAN": 4.8, "PBEsol": 5.0, "LDA": 5.3, "HSE06": 5.0}, "C33_GPa": {"r²SCAN+rVV10": 320, "r²SCAN": 318, "PBEsol": 303, "LDA": 320, "HSE06": 322}, "C11_GPa": {"r²SCAN+rVV10": 310, "r²SCAN": 308, "PBEsol": 291, "LDA": 307, "HSE06": 314}, "C12_GPa": {"r²SCAN+rVV10": 127, "r²SCAN": 124, "PBEsol": 121, "LDA": 129, "HSE06": 126}, "C13_GPa": {"r²SCAN+rVV10": 104, "r²SCAN": 101, "PBEsol": 100, "LDA": 107, "HSE06": 103}, "C44_GPa": {"r²SCAN+rVV10": 82, "r²SCAN": 83, "PBEsol": 76, "LDA": 79, "HSE06": 85}, "sound_speed_along_c_km_per_s": {"r²SCAN+rVV10": 8.02, "r²SCAN": 8.0, "PBEsol": 7.82, "LDA": 7.95, "HSE06": 8.05}, "gap_eV": {"r²SCAN+rVV10": 2.12, "r²SCAN": 2.13, "PBEsol": 1.66, "LDA": 1.82, "HSE06": 2.9}, "lattice_constants_A": {"r²SCAN+rVV10": [3.277, 5.288], "r²SCAN": [3.283, 5.298], "PBEsol": [3.281, 5.299], "LDA": [3.253, 5.257], "HSE06": [3.278, 5.283]}, "what_explains_them_in_r²SCAN+rVV10": {"c_over_a": 1.614, "mean_u": 0.3793, "least_and_most_buckling_of_a_column_A": [0.47, 0.77], "volume_per_cation_site_A3": 24.6, "density_g_per_cm3": 5.238, "by_element": {"Al": {"coordination": 4.0, "bond_A": 1.914, "bader_charge_e": 2.49, "born_charge_11_33_e": [2.58, 2.73], "shift_against_N_pm_per_MV_per_cm": 0.22, "shift_against_N_pm_per_percent_of_strain": 0.73}, "In": {"coordination": 4.0, "bond_A": 2.131, "bader_charge_e": 1.55, "born_charge_11_33_e": [2.73, 2.89], "shift_against_N_pm_per_MV_per_cm": 0.31, "shift_against_N_pm_per_percent_of_strain": 1.46}, "N": {"coordination": 3.6, "bond_A": 1.972, "bader_charge_e": -2.1, "born_charge_11_33_e": [-2.64, -2.79]}}, "largest_shear_stress_that_the_held_shape_leaves_GPa": 0.5, "effective_polar_frequency_11_33_per_cm": [565, 533], "ions'_part_of_the_permittivity_33": {"linear": 5.28, "between fields of ±1 MV/cm": 5.27}, "with_the_ions_clamped": {"e33_C_per_m2": -0.63, "C33_GPa": 408}, "ions'_part_of_e33_C_per_m2": {"linear": 1.92, "between strains of ±0.5%": 1.92}}}}, "changes": {"from": "AlN, stress-free", "the wurtzite phase's static permittivity along c": {"r²SCAN+rVV10": 1.61, "r²SCAN": 1.66, "PBEsol": 1.73, "LDA": 1.57, "HSE06": 1.34, "methods_agree_on_the_sign": "yes"}, "the wurtzite phase's e33, in C/m²": {"r²SCAN+rVV10": -0.22, "r²SCAN": -0.22, "PBEsol": -0.32, "LDA": -0.32, "HSE06": -0.27, "methods_agree_on_the_sign": "yes"}, "the wurtzite phase's d33 with its plane clamped, in pm/V": {"r²SCAN+rVV10": 0.11, "r²SCAN": 0.08, "PBEsol": -0.28, "LDA": -0.3, "HSE06": -0.11, "methods_agree_on_the_sign": "no"}, "the wurtzite phase's thickness coupling kt², in %": {"r²SCAN+rVV10": -1.6, "r²SCAN": -1.6, "PBEsol": -2.6, "LDA": -2.6, "HSE06": -2.1, "methods_agree_on_the_sign": "yes"}, "the wurtzite phase's C33, in GPa": {"r²SCAN+rVV10": -64, "r²SCAN": -66, "PBEsol": -51, "LDA": -51, "HSE06": -59, "methods_agree_on_the_sign": "yes"}}, "r²SCAN+rVV10_structure_of_the_wurtzite_phase": {"cell_A": [[9.832, 0.0, 0.0], [0.0, 11.353, 0.0], [0.0, 0.0, 10.577]], "fractional_positions": {"Al": "0.9973 0.0060 0.9921; 0.1614 0.2433 0.9944; 0.9925 0.0050 0.5039; 0.1555 0.2508 0.5057; 0.9948 0.1661 0.7484; 0.1545 0.4113 0.7473; 0.9974 0.6720 0.2608; 0.1589 0.9225 0.2517; 0.9912 0.4973 0.5096; 0.9927 0.6664 0.7434; 0.1574 0.9200 0.7498; 0.3316 0.1695 0.2562; 0.5056 0.4129 0.2561; 0.5086 0.2498 0.4966; 0.5058 0.7506 0.9957; 0.5061 0.9216 0.2518; 0.5071 0.9142 0.7500; 0.8337 0.2503 0.9831; 0.6761 0.0011 0.5039; 0.8349 0.2497 0.5127; 0.6738 0.1623 0.7402; 0.8328 0.4162 0.7460; 0.6660 0.4985 0.9950; 0.8395 0.9135 0.2563; 0.6774 0.4977 0.5060; 0.8348 0.7480 0.5038; 0.6755 0.6672 0.7515; 0.8381 0.9170 0.7408", "In": "0.0001 0.1606 0.2491; 0.1633 0.4114 0.2540; 0.9924 0.4936 0.9935; 0.1560 0.7584 0.0027; 0.1543 0.7573 0.4993; 0.3339 0.9968 0.0055; 0.5053 0.2499 0.0050; 0.3338 0.0055 0.4937; 0.3300 0.1638 0.7433; 0.5079 0.4143 0.7437; 0.3306 0.4946 0.0011; 0.3358 0.6745 0.2450; 0.3331 0.4906 0.4977; 0.5142 0.7549 0.5052; 0.3299 0.6722 0.7531; 0.6751 0.9987 0.9957; 0.6718 0.1637 0.2572; 0.8309 0.4179 0.2556; 0.8332 0.7533 0.9984; 0.6674 0.6670 0.2486", "N": "0.9966 0.9856 0.1765; 0.1798 0.2386 0.1749; 0.9936 0.1673 0.4544; 0.1420 0.4085 0.4543; 0.9986 0.0041 0.6850; 0.1467 0.2527 0.6844; 0.9976 0.1676 0.9338; 0.1622 0.3967 0.9275; 0.0002 0.5201 0.1931; 0.1496 0.7619 0.2079; 0.9825 0.6550 0.4412; 0.1447 0.9340 0.4287; 0.9958 0.5004 0.6922; 0.1450 0.7603 0.7009; 0.9980 0.6627 0.9182; 0.1508 0.9315 0.9276; 0.3342 0.0015 0.2138; 0.4887 0.2526 0.2078; 0.3293 0.1909 0.4395; 0.5251 0.4103 0.4391; 0.3335 0.9773 0.6969; 0.5162 0.2374 0.6745; 0.3223 0.1726 0.9422; 0.5134 0.4228 0.9403; 0.3491 0.4921 0.2055; 0.5049 0.7720 0.1756; 0.3351 0.6709 0.4470; 0.5215 0.9294 0.4298; 0.3148 0.4902 0.6995; 0.5202 0.7543 0.7044; 0.3425 0.6763 0.9561; 0.5038 0.9043 0.9277; 0.6749 0.9848 0.1984; 0.8349 0.2512 0.1630; 0.6754 0.1654 0.4596; 0.8339 0.4101 0.4597; 0.6708 0.9970 0.6875; 0.8345 0.2503 0.6928; 0.6796 0.1709 0.9201; 0.8143 0.4089 0.9265; 0.6518 0.4919 0.1756; 0.8484 0.7575 0.2010; 0.6861 0.6552 0.4494; 0.8361 0.9154 0.4437; 0.6848 0.5100 0.6845; 0.8337 0.7523 0.6874; 0.6570 0.6582 0.9350; 0.8523 0.9239 0.9184"}}, "run_times": ["one phase's search with PET-MAD, and its r²SCAN+rVV10 relaxations in our DFT code (96 atoms): 184 s on 4 vCPUs (AMD EPYC).", "one phase's search with PET-MAD, and its r²SCAN+rVV10 relaxations in our DFT code (96 atoms): 116 s on 8 vCPUs (AMD EPYC).", "r²SCAN+rVV10 relaxations and responses to fields and strains, for 1 phase, in our DFT code (96 atoms): 97 s on one H200.", "the phases relaxed again in r²SCAN, in our DFT code, with steps from PET-MAD (96 atoms): 43 s on 4 vCPUs (AMD EPYC).", "r²SCAN relaxations and responses to fields and strains, for 1 phase, in our DFT code (96 atoms): 62 s on one H200.", "the phases relaxed again in PBEsol, in our DFT code, with steps from PET-MAD (96 atoms): 38 s on 4 vCPUs (AMD EPYC).", "PBEsol relaxations and responses to fields and strains, for 1 phase, in our DFT code (96 atoms): 42 s on one H200.", "the phases relaxed again in LDA, in our DFT code, with steps from PET-MAD (96 atoms): 44 s on 4 vCPUs (AMD EPYC).", "LDA relaxations and responses to fields and strains, for 1 phase, in our DFT code (96 atoms): 38 s on one H100.", "HSE06 relaxations and responses to fields and strains, for 1 phase, in our DFT code (96 atoms): 189 s on one H100."]}